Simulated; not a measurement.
{"formula": "K6I5Br", "space_group": "C2/m", "property": "band gap", "method": {"name": "HSE06, without phonons or spin–orbit coupling, but for the values that name the coupling", "program": "dft"}, "notes": ["The change that spin–orbit coupling makes to the gap is from HSE06 made self-consistent with it."], "structure": {"cell": {"a": 8.491, "b": 14.701, "c": 8.487, "beta": 109.5}, "sites": [["K", "4i", 0.2604, 0, 0.7451], ["K", "8j", 0.2417, 0.3392, 0.7429], ["I", "2a", 0, 0, 0], ["I", "4g", 0, 0.3299, 0], ["I", "4h", 0, 0.1661, 0.5], ["Br", "2d", 0, 0.5, 0.5]], "relaxed_in": "r²SCAN+rVV10", "starting_structure": "a calculated one from the Alexandria database"}, "values": {"band_gap_eV": 5.02, "gap_type": "direct", "valence_top_at": "Γ", "conduction_bottom_at": "Γ", "least_direct_gap_eV": 5.02, "band_gap_with_spin_orbit_eV": 4.69, "least_direct_gap_with_spin_orbit_eV": 4.69}, "ground_state": {"method": "r²SCAN+rVV10", "program": "dft", "energy_above_hull_meV_per_atom": 4, "band_gap_eV": 4.55, "band_gap_with_spin_orbit_eV": 4.25, "magnetic_order": "none"}, "notes_on_the_results": {"on_the_method": {"known_error": "In our tests on ten ionic halides to which it gave 4 to 6 eV, HSE06 was 1.1 to 2.6 eV narrower than the measured band gap."}}, "run_times": {"this_property": ["HSE06 single point with band energies (12 atoms, 18 k-points, bands at 4 k-points): 14 s on 16 vCPUs (AMD EPYC).", "HSE06 single point (12 atoms, 8 k-points): 6 s on 16 vCPUs (AMD EPYC).", "HSE06+SOC single point (12 atoms, 8 k-points): 45 s on 16 vCPUs (AMD EPYC).", "Together these used 17 vCPU-minutes."]}}